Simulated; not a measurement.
{"formula": "Bi6HfO8(PO4)2", "space_group": "C2", "property": "point defect", "of": {"defect": "Fe on Hf's site"}, "method": {"name": "r²SCAN supercell at one k-point, searched from several starting structures in PBEsol, relaxed in VASP, given its energies by single points in our DFT code, corrected for its size, and set against HSE06's band edges", "program": "VASP 6.6.1 for the supercells' structures, with our DFT code for their energies, our DFT code for the band edges and the permittivity, and pydefect 0.10.1 for the correction", "known_error": "Twenty-nine levels of Ti to Cu, nearly all in tetrahedral semiconductors, were 0.2 eV from measured ones on average, but both in gaps of over 3.5 eV were 0.8 too high; formation energies were 0.5 eV off for Schottky and Frenkel pairs, nearly all in halides, and a like calculation of neutral oxygen vacancies was 0.8 eV off. All those tests but the oxygen vacancies' had VASP's energies for the supercells, and not our DFT code's. The cells weren't relaxed again in our DFT code, which would usually change the energies only slightly. A capture's relaxation and emission peak are more sensitive to that."}, "notes": ["Charges from +4 to −4 were calculated, in a supercell of 75 atoms whose images lie 11.3 Å apart. There, at one mean-value k-point, away from Γ, VASP relaxed 43 defect structures with PBEsol, and then, with r²SCAN, the best at each charge that the defect held. A relaxation stops, often at its first step in the second functional, once it is predicted to gain under 4 meV more in the first or 8 meV in the second, and that gain is counted. One that runs out of steps may have up to 50 meV left. The size correction (after Kumagai and Oba) uses a static permittivity of 19 to 47 by axis.", "Only the nearest neighbours are listed, so longer bonds may be left out. In such a compound of Bi, HSE06's gap may be too wide as well as too narrow, and the levels' depths err with it. The edges' error also passes into the formation energies of charged states, and of those with a shallow or localised carrier.", "The remaining notes are on the crystal's structure and ground state.", "With spin–orbit coupling a gap in r²SCAN is usually too narrow, so it needn't be nearer the real one than the gap without."], "caution": "Some of these results are doubtful; see the notes after them.", "values": {"host_band_gap_eV": 4.11, "stable_charges": [0, -1, -2], "further_charges_may_be_stable": true, "transition_levels": [{"charges": "0/-1", "above_valence_band_eV": 1.46, "below_conduction_band_eV": 2.65}, {"charges": "-1/-2", "above_valence_band_eV": 3.37, "below_conduction_band_eV": 0.74}], "formation_energy_with_fermi_level_at_valence_band_top_eV": {"0": 0.38, "-1": 1.84, "-2": 5.21}, "formation_energy_with_fermi_level_in_mid_gap_eV": -0.21, "growth_for_these_energies": {"favours_the_defect": "most", "chemical_potentials_from_elements_at_0_K_eV": {"Fe": -2.57, "Hf": -9.55}, "in_equilibrium_with": ["O₂ gas at 1000 K and 1 bar", "solid Bi₃O₃(PO₄) (structure by analogy)", "solid Fe₂O₃ from the Materials Project"]}, "unpaired_electrons": {"0": 4, "-1": 5, "-2": 4}, "capture_of_a_carrier": {"charge_before": 0, "captures": "electron", "zero_phonon_line_eV": 2.65, "relaxation_energy_eV": 1.1, "mean_phonon_energy_meV": 75, "huang_rhys_factor": 14.7, "classical_barrier_to_nonradiative_capture_eV": 0.54, "emission_peak_if_radiative_eV": 1.55, "emission_width_at_300_K_eV": 0.71}}, "structure": {"cell": {"a": 15.581, "b": 5.458, "c": 11.429, "beta": 132.78}, "sites": [["Bi", "4c", 0.0089, 0, 0.3503], ["Bi", "4c", 0.1654, 0.4974, 0.6786], ["Bi", "4c", 0.1799, 0.5556, 0.0174], ["Hf", "2a", 0, 0.9827, 0], ["P", "4c", 0.1326, 0.4794, 0.2774], ["O", "2b", 0, 0.2493, 0.5], ["O", "2b", 0, 0.7638, 0.5], ["O", "4c", 0.0507, 0.6972, 0.166], ["O", "4c", 0.0683, 0.2427, 0.172], ["O", "4c", 0.1383, 0.4644, 0.4144], ["O", "4c", 0.1465, 0.7367, 0.8189], ["O", "4c", 0.1474, 0.2304, 0.8142], ["O", "4c", 0.1529, 0.9294, 0.058], ["O", "4c", 0.2486, 0.5017, 0.318]], "relaxed_in": "r²SCAN", "starting_structure": "a guess, made by putting other elements into another crystal's structure, and relaxing or resizing it with learned potentials"}, "ground_state": {"method": "r²SCAN", "program": "our DFT code", "energy_above_hull_meV_per_atom": 0, "magnetic_order": "none"}, "notes_on_the_results": {"notes": ["Aligned by the mean electrostatic potential, HSE06's valence-band top lies 0.53 eV below r²SCAN's, and its conduction-band bottom 0.22 eV above r²SCAN's, whose gap is 3.36 eV with the supercell's settings. These values leave out spin–orbit coupling, which narrows the ground state's gap by 0.35 eV. Unless it is said below, a deep level stays put while those edges move, so its depth changes by that edge's shift.", "The formation energies and levels are from single points in our DFT code with r²SCAN, at the same k-point, on the structures that VASP relaxed: the perfect cell's and the defect's at charges of +4, +3, +2, +1, 0, −1 and −2. The elements' energies are our DFT code's too, as the chemical potentials are. The structures, the spins, the orbitals that decide which states count and the relaxation that follows a capture are VASP's. So are r²SCAN's own gap and band edges above.", "At a charge of −2, with four unpaired electrons and 93% of the atoms' spin on one Fe, it has 4 O at 1.95 to 2.10 Å, where Hf had 6 O at 2.01 to 2.15 Å (of which 2 O are now 2.51 Å away). At a charge of −1, with five unpaired electrons and 85% of the atoms' spin on one Fe, it has 6 O at 1.89 to 2.33 Å, where Hf had 6 O at 2.01 to 2.15 Å. At a charge of 0, with four unpaired electrons and 86% of the atoms' spin on one Fe, it has 6 O at 1.79 to 2.10 Å, where Hf had 6 O at 2.01 to 2.15 Å. At a charge of +4, it has 6 O at 1.68 to 2.04 Å, where Hf had 6 O at 2.01 to 2.15 Å.", "At a charge of 0 the defect can capture an electron from the conduction-band bottom, which frees 2.65 eV. The atoms then move, by 3.6 amu^½ Å in mass-weighted distance, and give 1.10 eV to phonons, so the emission peaks at 1.55 eV. Of that relaxation, 0.35 eV is the correction for the cell's size, mostly for the ions' polarisation beyond it. The motion and its forces are only those within the cell. By the forces that set off that motion, the phonons' mean energy is 75 meV, and so the Huang–Rhys factor is 15. That makes the band 0.68 eV wide at half its height in the cold, and 0.71 eV at 300 K. The two states' parabolas cross 0.54 eV up, which is the classical barrier to capture without light. Any error in HSE06's gap passes into these energies. Stiff modes rule the phonons' mean energy, so the Huang–Rhys factor is a lower bound. This isn't the light of a transition within Fe's own d or f shells, which wasn't calculated. In our tests in GaN, this method's emission peaks were 0.15 to 0.9 eV too low.", "Where Fe has a partly filled d or f shell, its levels are less sure, since r²SCAN misplaces such a shell. At a charge of +2 a state with four unpaired electrons lay lowest in PBEsol, but had some of its charge in a band. So the one that was kept, with no unpaired electrons, may be an excited state, and that charge more stable than it seems.", "The charge +3 misses being stable by 0.28 eV. But its hole is taken to move with the valence-band top from r²SCAN to HSE06, which adds 0.53 eV, while those at +4 aren't, in much the same structure. So it may be stable, and its energy and levels aren't settled. Whether a charge more positive than 0 is stable isn't known, since that turns on an energy that this method can't give.", "These numbers aren't settled, and are only for information. With the Fermi level at the valence-band top, the formation energy came out at −1.17 eV at a charge of +4, −0.50 eV at +3, 0.25 eV at +2 and 0.37 eV at +1. Counted from the valence-band top, the runs put the level (+4/0) at 0.39 eV.", "O₂ is taken as no richer than at 1000 K and 1 bar, and all else is at 0 K. With the Fermi level less than 2.27 eV below the conduction-band bottom its energy is below zero, so it would form until it had pushed the Fermi level back.", "The remaining notes are on the crystal's structure and ground state.", "Without spin–orbit coupling, a wide gap in r²SCAN of an oxide of Bi is typically within about 10% of the measured edge of absorption."]}, "run_times": {"this_property": ["Our DFT code, r²SCAN single point, 9 runs: from 18 s (25 atoms, 24 k-points) to 3.6 min (75 atoms, 1 k-point, spin-polarised, charged cell) on 4 vCPUs, summing to 14 min.", "Our DFT code, HSE06 single point with band energies (25 atoms, 24 k-points, bands at 1 k-point): 2.7 min on 16 vCPUs (AMD EPYC).", "Our DFT code, r²SCAN single point with band energies (25 atoms, 72 k-points, bands at 4 k-points): 15 s on 16 vCPUs (AMD EPYC).", "Our DFT code, r²SCAN DFPT Γ-point phonons, permittivity and Born charges with their ground state (25 atoms, 24 k-points, further k-points of its own for the field's response): 1.8 min on 16 vCPUs (AMD EPYC).", "Our DFT code, r²SCAN DFPT Γ-point phonons with their ground state (25 atoms, 120 k-points): 4.3 min on 16 vCPUs (AMD EPYC).", "pydefect, finite-size charge corrections, 50 runs: 2 to 3 s each on 4 vCPUs, summing to 1.9 min.", "Its runs, timed or not, include those on the perfect crystal, and any on an element, but not those behind its hull of competing phases."]}}